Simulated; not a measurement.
{"formula": "Mg6PtAg5", "space_group": "Cmmm", "property": "electric field gradients and quadrupole couplings", "method": {"name": "r²SCAN", "program": "dft", "known_error": "In our tests on 74 crystals, 83 quadrupole couplings of various elements lay typically 10% from the measured ones, and within 25% four times in five, though small ones can be far off."}, "notes": ["Spin–orbit coupling is left out, which can move the gradients at and beside Pt. In our tests it moved some heavy elements' by next to nothing, and Bi's in Bi₂Se₃ by over half."], "caution": "Some of these results are doubtful; see the notes after them.", "values": {"sites": null}, "structure": {"cell": {"a": 4.618, "b": 13.899, "c": 6.565}, "sites": [["Mg", "4k", 0, 0, 0.2373], ["Mg", "8n", 0, 0.3393, 0.2446], ["Pt", "2b", 0.5, 0, 0], ["Ag", "2c", 0.5, 0, 0.5], ["Ag", "4i", 0, 0.171, 0], ["Ag", "4j", 0, 0.1691, 0.5]], "relaxed_in": "r²SCAN", "starting_structure": "a calculated one from the Alexandria database"}, "ground_state": {"method": "r²SCAN", "program": "dft", "energy_above_hull_meV_per_atom": 3, "magnetic_order": "none"}, "notes_on_the_results": {"notes": ["The gradients are for atoms at rest. Vzz is the tensor's principal value of largest size, in 10²¹ V/m², and η its asymmetry. A site's number counts its element's sites in the structure's order. None is given as a value, since a gradient at Pt didn't settle.", "The gradient at Pt didn't settle, since its Vzz of about +1.17 changes by 0.48 on a coarser mesh of k-points.", "Vzz at other sites: Mg1 −0.68, Mg2 −0.50, Ag1 −2.02, Ag2 +1.10, Ag3 +0.31. Vzz at Ag3 is unsure, since it changes much with the k-points.", "At another element's site that isn't called unsure, a coarser mesh of k-points may change the gradient by up to a quarter, or by 0.04 × 10²¹ V/m² where it is small."]}, "run_times": {"this_property": ["r²SCAN single point with electric field gradients, 2 runs (12 atoms, 800 eV cutoff): 23 s (432 k-points) and 42 s (900 k-points) on 16 vCPUs (AMD EPYC)."]}}